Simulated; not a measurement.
{"material": "amorphous SiO₂/largely crystalline HfO₂ with an oxide layer of 50% Ce and 50% Cs, at 3.6×10¹⁴ cations/cm²", "family": "thinner and thicker dipole layers between amorphous silica and largely crystalline hafnia", "design": {"dopant": "Ce", "codopant": "Cs", "share": 50, "cations": 4}, "added_cations_1e14_per_cm2": {"Ce": 1.81, "Cs": 1.81}, "method": "Learned potentials made this structure. NEP89 quenched the two films, and PET-MAD relaxed them, and then, with every mass set to 25 u, melted the middle of the stack at 5000 K, held it at 3200 K for 4.5 ps, cooled it to 1400 K in 9 ps and then to 100 K, and relaxed it. r²SCAN at 500 eV (PAW, Γ point, dipole correction) then relaxed it for up to 12 steps, towards 0.12 eV/Å. Atoms tagged 0 stayed where the potentials put them, and those tagged 2 moved as one body. The undoped stacks' and crystalline oxides' values were calculated beforehand in the DFT code, with the same PAW files. A threshold shift is the vacuum step of a blank, which is the same stack with a layer of HfO₂, less this stack's. The blank's layer has as many cations as this one. What HSE06 adds to the blank is taken from a blank with eight. No cell was tested for whether bonds still join the silica to the hafnia.", "check_against_measurements": "At this dose the method failed its check. With La, Al and Y, mean shifts from the blank were 0.165 V off, where predicting no shift gives 0.166, though the three came out in the measured order. From the stack with no layer, which wasn't the check's zero, they were 0.05 V off. The measured values were interpolated or scaled from other doses, and the other elements and quantities are unchecked at this one. No measured shift was compared for Ce. No measured shift was compared for Cs.", "limits": "There is no silicon channel, gate metal or fixed charge, and the layer was put at the interface by hand. The potentials have no explicit long-range electrostatics. PET-MAD's energies favour large dipoles more than r²SCAN's do, so it probably exaggerates differences between layers. The slab's free faces can set its gap. The melt's height is fixed by an assumed volume for each oxide, which the added thickness mostly repeats.", "note": "This is one small glass. Its step scatters from glass to glass by 0.6 to 1.2 V, depending on the layer, so only the mean of many is a prediction. A state's shares are as the DFT code divides it among the atoms, and another division would give other shares.", "zero_of_the_shifts": "The blank only adds HfO₂ to HfO₂, which should shift nothing, yet its vacuum step lies 0.21 ± 0.05 V from that of the stack with no layer, for an unknown cause. So the zero of these shifts is unsure by about that much, and those from the blank were mostly more negative than the measured ones.", "threshold_shift_of_all_cells_V": {"mean": -0.886, "standard_error": 0.075, "cells": 119, "mean_from_the_stack_with_no_layer": -0.658}, "r2SCAN": {"vacuum_step_hafnia_less_silica_eV": -1.053, "slab_gap_eV": 1.424, "highest_filled_state_shares": {"O": 0.95, "Si": 0.0, "Hf": 0.05, "Ce": 0.0, "Cs": 0.0}, "lowest_empty_state_shares": {"O": 0.04, "Si": 0.0, "Hf": 0.0, "Ce": 0.96, "Cs": 0.0}, "threshold_shift_V": -0.338, "largest_force_left_eV_per_angstrom": 0.074, "dopants": {"Ce": {"effective_coordination_number": 4.07, "oxygen_bond_angstrom": 2.165, "share_of_its_oxygens_on_Si": 0.62, "share_of_its_oxygens_on_Hf": 0.38}, "Cs": {"effective_coordination_number": 7.16, "oxygen_bond_angstrom": 3.179, "share_of_its_oxygens_on_Si": 0.67, "share_of_its_oxygens_on_Hf": 0.47}}, "Si_O_Si_bridges": 45, "oxygens_on_one_Si": 7, "O_O_bonds": 0}, "structure_from_the_learned_potentials": {"cell_angstrom": [10.5, 10.5, 29.0], "elements": "O O O O O O O O O O Si O O Si O Si O Si Si Si O O Si O Si Si O O O O O O O O O Si Si Si Si O O O O Si Si Si Si O O O O O O Si O Si Si Si O Si Si O O O Si O O O O O O O O O Hf O O Hf O O O O Hf Hf O Hf Hf O O O O O O O Hf Hf Hf O O O Hf O O O O Hf O O O O O Hf Hf O O O O Hf O O O Hf Hf O O Hf Hf O O O Hf O Hf O O Hf Hf O Hf O Hf O O O Ce O Cs Cs O Ce O O O", "tags": "111111010110011001101100110001111110100000001100101011010100010101000000212212122222111121121111122112211112221212222211212122112222211111212211111111111", "positions_angstrom": [[3.395, 5.871, 10.468], [5.178, 6.46, 14.189], [9.479, 10.082, 11.166], [1.322, 0.429, 10.27], [9.693, 4.353, 11.059], [10.206, 3.305, 13.867], [4.453, 9.65, 7.118], [10.077, 0.45, 13.668], [8.537, 1.467, 6.669], [8.868, 6.896, 11.086], [3.646, 5.969, 14.594], [7.376, 3.233, 5.356], [0.946, 4.693, 7.358], [3.061, 5.349, 11.974], [5.858, 0.017, 10.929], [6.876, 3.673, 9.28], [5.668, 2.308, 6.881], [6.043, 10.37, 12.555], [1.555, 2.011, 10.62], [7.638, 4.477, 6.397], [7.38, 4.816, 10.275], [6.967, 2.127, 9.793], [7.037, 1.801, 6.142], [3.736, 7.984, 9.177], [0.137, 1.778, 14.429], [10.399, 10.282, 9.869], [4.227, 7.091, 6.77], [0.634, 2.072, 6.95], [2.06, 8.692, 7.251], [9.496, 8.43, 13.186], [2.922, 6.482, 13.181], [1.658, 4.557, 12.17], [7.628, 10.43, 12.948], [0.474, 2.452, 11.74], [9.923, 5.681, 13.172], [10.15, 5.696, 7.382], [9.0, 6.923, 12.712], [1.544, 3.213, 7.687], [5.978, 0.838, 9.528], [6.539, 0.26, 5.765], [0.088, 8.867, 9.084], [5.784, 6.479, 8.747], [7.687, 3.846, 7.895], [4.573, 2.698, 8.007], [5.879, 7.292, 12.928], [4.638, 6.823, 9.931], [0.469, 8.68, 7.502], [9.09, 5.178, 6.257], [5.448, 7.04, 11.352], [5.279, 3.87, 8.922], [5.585, 8.885, 13.094], [10.352, 9.984, 6.726], [3.016, 2.024, 11.328], [9.159, 9.981, 12.735], [9.738, 0.863, 8.856], [0.098, 4.04, 12.361], [5.798, 6.813, 7.14], [8.868, 5.486, 10.303], [4.536, 1.378, 8.963], [9.944, 0.983, 7.256], [3.575, 8.362, 7.588], [7.428, 6.857, 13.211], [6.461, 5.6, 6.31], [1.766, 1.854, 14.488], [6.073, 9.755, 6.981], [5.21, 1.025, 13.308], [9.519, 5.755, 8.875], [6.605, 8.215, 6.829], [3.15, 3.108, 7.347], [6.627, 10.364, 8.397], [1.504, 2.949, 9.275], [10.481, 7.232, 6.985], [4.711, 1.388, 21.826], [6.498, 8.021, 19.834], [1.208, 8.109, 23.216], [1.206, 9.363, 21.633], [8.184, 0.026, 17.958], [6.457, 5.525, 22.116], [4.257, 4.326, 12.373], [1.211, 6.638, 21.828], [6.457, 4.15, 23.586], [8.204, 9.365, 21.633], [9.958, 5.526, 22.116], [4.71, 2.858, 23.218], [6.464, 0.035, 19.968], [1.294, 3.88, 19.518], [9.872, 1.285, 18.015], [10.004, 5.254, 19.862], [8.208, 6.64, 21.826], [8.073, 5.226, 18.035], [2.971, 2.714, 19.843], [1.211, 4.112, 21.636], [4.838, 7.768, 17.929], [10.177, 5.509, 16.294], [3.079, 6.612, 18.132], [1.164, 9.132, 19.438], [3.004, 1.3, 18.396], [2.96, 1.71, 23.643], [2.958, 4.151, 23.594], [10.029, 2.741, 19.45], [8.218, 3.848, 19.465], [9.953, 1.711, 23.643], [2.96, 6.961, 23.644], [6.436, 5.273, 20.013], [4.714, 2.489, 17.966], [6.474, 6.572, 18.44], [1.512, 2.669, 17.731], [6.458, 9.401, 23.591], [8.208, 1.393, 21.817], [4.708, 6.64, 21.824], [2.948, 0.025, 19.978], [9.956, 0.275, 22.117], [4.709, 3.924, 19.504], [6.457, 6.959, 23.643], [9.958, 6.961, 23.642], [4.714, 9.364, 21.631], [4.705, 4.113, 21.635], [2.958, 0.275, 22.116], [4.687, 0.034, 18.024], [8.055, 2.491, 17.883], [1.207, 1.388, 21.833], [4.721, 9.129, 19.492], [4.71, 8.109, 23.215], [9.946, 0.032, 19.879], [2.958, 9.402, 23.585], [8.208, 2.859, 23.212], [6.426, 1.314, 18.409], [6.453, 2.754, 19.823], [8.208, 4.117, 21.63], [6.463, 1.708, 23.64], [8.207, 8.11, 23.217], [9.956, 4.153, 23.587], [6.46, 0.273, 22.115], [3.015, 5.294, 19.943], [10.094, 1.804, 15.972], [9.922, 6.504, 18.187], [8.269, 9.142, 19.473], [8.206, 7.692, 17.922], [1.208, 2.861, 23.22], [1.465, 5.2, 18.004], [2.959, 5.523, 22.12], [9.953, 9.402, 23.588], [2.962, 8.038, 19.615], [4.791, 5.285, 18.006], [3.581, 2.506, 13.247], [3.018, 6.58, 15.963], [1.556, 8.981, 15.103], [7.553, 4.261, 15.165], [1.231, 0.097, 17.968], [1.176, 4.224, 16.004], [9.958, 7.991, 19.716], [1.15, 7.709, 17.878], [3.29, 4.365, 14.826]]}, "structure_after_r2SCAN": {"cell_angstrom": [10.5, 10.5, 29.0], "elements": "O O O O O O O O O O Si O O Si O Si O Si Si Si O O Si O Si Si O O O O O O O O O Si Si Si Si O O O O Si Si Si Si O O O O O O Si O Si Si Si O Si Si O O O Si O O O O O O O O O Hf O O Hf O O O O Hf Hf O Hf Hf O O O O O O O Hf Hf Hf O O O Hf O O O O Hf O O O O O Hf Hf O O O O Hf O O O Hf Hf O O Hf Hf O O O Hf O Hf O O Hf Hf O Hf O Hf O O O Ce O Cs Cs O Ce O O O", "tags": "111111010110011001101100110001111110100000001100101011010100010101000000212212122222111121121111122112211112221212222211212122112222211111212211111111111", "positions_angstrom": [[3.452, 5.85, 10.359], [5.336, 6.459, 14.08], [9.476, 10.108, 11.122], [1.346, 0.423, 10.263], [9.701, 4.353, 11.021], [10.36, 3.424, 13.779], [4.453, 9.65, 7.118], [10.185, 0.529, 13.55], [8.537, 1.467, 6.669], [8.911, 6.931, 11.026], [3.796, 6.037, 14.431], [7.376, 3.233, 5.356], [0.946, 4.693, 7.358], [3.157, 5.351, 11.86], [5.896, 0.027, 10.936], [6.876, 3.673, 9.28], [5.668, 2.308, 6.881], [6.132, 10.385, 12.55], [1.603, 2.003, 10.603], [7.638, 4.477, 6.397], [7.38, 4.818, 10.283], [6.965, 2.13, 9.795], [7.037, 1.801, 6.142], [3.736, 7.984, 9.177], [0.304, 1.87, 14.238], [10.418, 10.289, 9.849], [4.227, 7.091, 6.77], [0.634, 2.072, 6.95], [2.06, 8.692, 7.251], [9.62, 8.487, 13.131], [3.067, 6.523, 13.022], [1.754, 4.588, 12.081], [7.709, 10.459, 12.954], [0.53, 2.49, 11.702], [10.074, 5.761, 13.055], [10.15, 5.696, 7.382], [9.122, 6.992, 12.639], [1.544, 3.213, 7.687], [5.978, 0.838, 9.528], [6.539, 0.26, 5.765], [0.088, 8.867, 9.084], [5.784, 6.479, 8.747], [7.687, 3.846, 7.895], [4.573, 2.698, 8.007], [6.005, 7.335, 12.846], [4.67, 6.847, 9.904], [0.469, 8.68, 7.502], [9.09, 5.178, 6.257], [5.504, 7.079, 11.302], [5.279, 3.87, 8.922], [5.666, 8.906, 13.07], [10.352, 9.984, 6.726], [3.068, 2.022, 11.297], [9.235, 10.027, 12.698], [9.738, 0.863, 8.856], [0.189, 4.114, 12.266], [5.798, 6.813, 7.14], [8.864, 5.496, 10.291], [4.536, 1.378, 8.963], [9.944, 0.983, 7.256], [3.575, 8.362, 7.588], [7.554, 6.926, 13.147], [6.461, 5.6, 6.31], [1.93, 1.862, 14.243], [6.073, 9.755, 6.981], [5.325, 1.036, 13.334], [9.519, 5.755, 8.875], [6.605, 8.215, 6.829], [3.15, 3.108, 7.347], [6.627, 10.364, 8.397], [1.504, 2.949, 9.275], [10.481, 7.232, 6.985], [4.988, 1.717, 21.456], [6.745, 8.334, 19.461], [1.486, 8.438, 22.846], [1.484, 9.692, 21.262], [8.431, 0.326, 17.63], [6.735, 5.853, 21.745], [4.377, 4.35, 12.24], [1.488, 6.966, 21.458], [6.734, 4.479, 23.216], [8.482, 9.694, 21.263], [10.236, 5.855, 21.746], [4.988, 3.186, 22.847], [6.718, 0.347, 19.603], [1.55, 4.188, 19.177], [10.111, 1.555, 17.756], [10.246, 5.579, 19.528], [8.485, 6.969, 21.455], [8.344, 5.544, 17.673], [3.244, 3.034, 19.46], [1.489, 4.441, 21.266], [5.059, 8.074, 17.579], [10.386, 5.9, 15.942], [3.312, 6.91, 17.846], [1.445, 9.455, 19.088], [3.275, 1.622, 18.018], [3.238, 2.039, 23.273], [3.235, 4.48, 23.224], [10.303, 3.072, 19.115], [8.476, 4.18, 19.116], [10.231, 2.04, 23.273], [3.238, 7.29, 23.273], [6.71, 5.594, 19.633], [4.996, 2.815, 17.58], [6.73, 6.895, 18.066], [1.777, 3.016, 17.352], [6.735, 9.73, 23.221], [8.486, 1.722, 21.447], [4.986, 6.969, 21.454], [3.241, 0.352, 19.604], [10.233, 0.604, 21.746], [4.986, 4.234, 19.128], [6.734, 7.288, 23.272], [10.236, 7.29, 23.272], [4.992, 9.693, 21.261], [4.983, 4.441, 21.264], [3.235, 0.604, 21.746], [4.95, 0.352, 17.641], [8.328, 2.804, 17.56], [1.485, 1.717, 21.462], [4.976, 9.455, 19.121], [4.987, 8.438, 22.845], [10.212, 0.342, 19.536], [3.236, 9.731, 23.214], [8.486, 3.188, 22.842], [6.689, 1.631, 18.056], [6.71, 3.069, 19.465], [8.486, 4.446, 21.26], [6.74, 2.037, 23.27], [8.485, 8.438, 22.847], [10.234, 4.482, 23.217], [6.738, 0.601, 21.745], [3.279, 5.609, 19.564], [10.288, 1.95, 15.763], [10.186, 6.841, 17.868], [8.512, 9.44, 19.124], [8.464, 8.016, 17.574], [1.486, 3.19, 22.85], [1.616, 5.532, 17.689], [3.237, 5.852, 21.75], [10.231, 9.731, 23.218], [3.224, 8.358, 19.297], [5.06, 5.592, 17.634], [3.761, 2.547, 13.172], [3.138, 6.735, 15.716], [1.879, 9.158, 14.72], [7.661, 4.336, 14.958], [1.511, 0.428, 17.638], [1.291, 4.523, 15.722], [10.224, 8.318, 19.364], [1.428, 8.041, 17.543], [3.425, 4.45, 14.688]]}, "run_times": ["melt and quench of 2 cells with the learned potential PET-MAD, 64 runs (153 atoms): 3,071 to 5,132 s each on 4 vCPUs (AMD EPYC, Intel Xeon).", "r²SCAN relaxation, 125 runs (153 atoms): 310 to 4,930 s each on 16 vCPUs (AMD EPYC, Intel Xeon).", "HSE06 single point, 4 runs (153 atoms): 398 to 984 s each on 16 vCPUs (AMD EPYC, Intel Xeon).", "r²SCAN relaxation, with no result as it passed its time limit: 21,604 s on 16 vCPUs (AMD EPYC)."]}